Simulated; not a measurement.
{"material": "CoGa₃ on ZnO(0001)", "family": "contacts to zinc oxide and gallium oxide", "design": {"semiconductor": "ZnO", "face": "(0001)", "contact": "CoGa3"}, "name": "CoGa₃ on ZnO(0001)", "semiconductor": "ZnO", "semiconductor_face": "(0001)", "contact": "CoGa3", "contact_structure": "relaxed from COD 1536084", "contact_space_group": "P4_2/mnm", "spin": "none, so any magnetic order is left out", "terminating_element": null, "segregated_element": null, "method": "Periodic cells of alternating semiconductor and contact, each with two interfaces and its own orientation of the contact, which takes the strain. The learned potential PET-MAD chose each cell's endings and arrangement. Our DFT code then relaxed all but the semiconductor's middle in r²SCAN (PAW, 480 eV). A barrier joins r²SCAN's Fermi level to the bulk's HSE06 band edges through the electrostatic potential in that middle, with spin–orbit coupling in the valence edge. It is the named face's, and the interface energy is the mean of that face's and the opposite one's. The interface energy is against the bulk semiconductor and the strained contact, whose strain energy is the learned potential's, at the chemical potentials given, which are in the middle of any range that is left free, and against the pure element for any added atoms. That with no reservoir has each cell at the potentials that favour it least, of those that the two crystals allow. A relaxation has settled once its forces are under 0.12 eV/Å and the next step promises under 0.03 eV, or once they are under 0.35 eV/Å and two steps have gained under 0.03 eV.", "check_against_measurements": {"summary": "This method failed its comparison with measurements on such contacts. Against published electron barriers of 28 contacts on ZnO and β-Ga₂O₃, it was 0.57 eV off (root mean square), and 0.28 eV too low on average. The difference between two contacts was 0.75 eV off, which is worse than the 0.25 eV of predicting none, as it makes barriers vary with the metal far more than measured ones do. Compounds and interface energies are unchecked. That comparison came before the search was made to favour stoichiometric faces, and a rerun of most of its cases was still worse than predicting none. The calculated gaps of ZnO and β-Ga₂O₃ are only 2.50 and 4.19 eV, against a measured 3.35 (as quoted in Allen's thesis, University of Canterbury, 2008) and 4.88 (as quoted by Mock et al., Physical Review B 96, 245205, 2017), so hole barriers are probably too low. So these values are this method's, and aren't known to be a real contact's.", "properties": {}}, "notes": ["with one cell, the barrier is that of the arrangement found, and another search could give a different one", "on this polar face the barrier is rough, as the potential's slope in the semiconductor's middle is followed in a straight line to the face", "every interface is clean and at 0 K; the search lets the outer 3 to 4 Å of each crystal mix, which for a reactive metal can take up most or all of the contact, as that may be only 11 Å thick", "the search is short and can miss the lowest arrangement, and the barriers have no image lowering or band bending", "the k-mesh is shifted to leave out the zone's centre, so states at a band's very edge aren't sampled; a negative barrier means that the Fermi level lies in the band, and its size is rough", "VASP supplied the band edges' small steps from the k-mesh to the true extrema, and the spin–orbit shift", "in choosing the cells, any more or less O than a stoichiometric face has was priced at whichever end of the semiconductor's range of chemical potentials favours it least", "the search could add or remove outer atoms, so the element that meets the contact needn't be the one that usually ends this face"], "caution": "Some of these results are doubtful; see the notes after them.", "electron_barrier_eV": 0.14, "hole_barrier_eV": 2.36, "hse06_band_gap_eV": 2.5, "interface_energy_J_per_m2": 0.93, "interface_energy_with_no_reservoir_J_per_m2": 0.97, "values_are": "means over the cells", "cells_without_a_result": 0, "barrier_standard_error_eV": 0.27, "barrier_standard_error_is": "from the 0.27 eV by which such a contact's cells usually scatter", "chemical_potentials_against_the_elements_eV": {"Zn": -1.64, "O": -1.64, "Co": -0.39, "Ga": -0.13}, "cells": [{"contact_face": "(111)", "contact_strains_percent": [-1.9, -4.2], "area_angstrom2": 63.6, "formula": "Co16Ga46O63Zn63", "electron_barrier_eV": 0.14, "hole_barrier_eV": 2.36, "interface_energy_J_per_m2": 0.93, "rough_electron_barrier_at_the_opposite_face_eV": -0.3, "k_mesh": [4, 4, 1], "largest_force_eV_per_angstrom": 0.049, "relaxation_settled": true, "thickest_mixed_layer_angstrom": 0.0, "contact_atoms": 62, "contact_atoms_over_3.6_angstrom_from_the_semiconductors": 41, "structure_from_the_learned_potential": {"lattice_angstrom": [[-1.619, 8.415, 0.0], [-6.478, -5.61, 0.0], [1.945, -0.341, 38.264]], "species": ["Ga", "Ga", "Co", "Ga", "Co", "Co", "Ga", "Ga", "Co", "Ga", "Ga", "Ga", "Ga", "Ga", "O", "O", "O", "O", "O", "O", "O", "Zn", "Zn", "Zn", "Zn", "Zn", "Zn", "Zn", "O", "O", "O", "O", "O", "O", "O", "Zn", "Zn", "Zn", "Zn", "Zn", "Zn", "Zn", "O", "O", "O", "O", "O", "O", "O", "Zn", "Zn", "Zn", "Zn", "Zn", "Zn", "Zn", "O", "O", "O", "O", "O", "O", "O", "Zn", "Zn", "Zn", "Zn", "Zn", "Zn", "Zn", "O", "O", "O", "O", "O", "O", "O", "Zn", "Zn", "Zn", "Zn", "Zn", "Zn", "Zn", "O", "O", "O", "O", "O", "O", "O", "Zn", "Zn", "Zn", "Zn", "Zn", "Zn", "Zn", "O", "O", "O", "O", "O", "O", "O", "Zn", "Zn", "Zn", "Zn", "Zn", "Zn", "Zn", "Zn", "Zn", "Zn", "O", "O", "O", "Zn", "O", "O", "O", "O", "Zn", "Zn", "Zn", "Zn", "Zn", "Zn", "O", "Zn", "O", "O", "O", "O", "O", "O", "Zn", "Zn", "Zn", "Ga", "Ga", "Co", "Ga", "Ga", "Ga", "Co", "Ga", "Co", "Co", "Ga", "Ga", "Ga", "Ga", "Ga", "Ga", "Ga", "Ga", "Co", "Ga", "Ga", "Ga", "Co", "Co", "Ga", "Co", "Ga", "Ga", "Ga", "Ga", "Ga", "Ga", "Ga", "Ga", "Co", "Ga", "Ga", "Ga", "Co", "Co", "Ga", "Co", "Ga", "Ga", "Ga", "Ga", "Ga", "Ga"], "cartesian_positions_angstrom": [[-7.37, 2.85, -15.153], [-6.361, -2.859, -14.63], [-1.348, 0.997, -14.346], [-3.66, 0.842, -14.224], [-5.291, -0.958, -14.002], [-5.923, 1.591, -13.864], [-1.985, -1.129, -13.597], [-1.114, 5.423, -13.564], [-3.382, 5.085, -12.926], [-2.054, 2.899, -12.876], [-4.166, -2.59, -12.718], [-7.798, 2.748, -12.729], [-4.838, 3.24, -12.639], [-5.128, 0.187, -12.046], [-1.617, 2.77, -10.918], [-3.209, 5.562, -10.872], [-1.62, 8.392, -10.85], [-3.499, 0.016, -10.822], [-4.765, -2.826, -10.8], [-4.869, 2.812, -10.686], [-6.312, -0.005, -10.557], [-1.738, -0.959, -10.321], [-1.578, 4.679, -10.246], [-6.459, -3.716, -10.237], [-3.21, 1.852, -10.129], [-4.755, 4.677, -10.049], [-6.503, 1.903, -10.021], [-4.806, -1.138, -9.807], [-1.647, -0.924, -8.314], [-6.475, -3.732, -8.259], [-1.611, 4.682, -8.247], [-3.218, 1.866, -8.174], [-4.846, 4.674, -8.112], [-6.494, 1.889, -8.092], [-4.85, -0.97, -7.935], [-3.207, 5.642, -7.55], [-0.06, 0.016, -7.552], [-1.602, 2.831, -7.546], [-6.519, 0.005, -7.478], [-4.834, 2.79, -7.486], [-3.189, 0.011, -7.48], [-4.876, -2.894, -7.43], [-4.864, -2.825, -5.493], [-6.489, 0.008, -5.522], [-3.223, 0.004, -5.53], [-4.852, 2.804, -5.531], [-0.017, 0.007, -5.587], [-1.617, 2.812, -5.582], [-3.228, 5.62, -5.584], [-6.5, -3.749, -4.887], [-1.626, 4.672, -4.893], [-4.859, -0.931, -4.901], [-6.49, 1.886, -4.9], [-1.611, -0.942, -4.888], [-3.228, 1.875, -4.892], [-4.836, 4.676, -4.893], [-6.478, -3.74, -2.929], [-1.619, 4.675, -2.929], [-4.858, -0.935, -2.929], [-6.478, 1.87, -2.929], [-1.619, -0.935, -2.929], [-3.239, 1.87, -2.929], [-4.858, 4.675, -2.929], [-4.858, -2.805, -2.296], [-6.478, 0.0, -2.296], [-3.239, 0.0, -2.296], [-4.858, 2.805, -2.296], [0.0, 0.0, -2.296], [-1.619, 2.805, -2.296], [-3.239, 5.61, -2.296], [-4.858, -2.805, -0.316], [-6.478, 0.0, -0.316], [-3.239, 0.0, -0.316], [-4.858, 2.805, -0.316], [0.0, 0.0, -0.316], [-1.619, 2.805, -0.316], [-3.239, 5.61, -0.316], [-6.478, -3.74, 0.316], [-1.619, 4.675, 0.316], [-4.858, -0.935, 0.316], [-6.478, 1.87, 0.316], [-1.619, -0.935, 0.316], [-3.239, 1.87, 0.316], [-4.858, 4.675, 0.316], [-6.478, -3.74, 2.296], [-1.619, 4.675, 2.296], [-4.858, -0.935, 2.296], [-6.478, 1.87, 2.296], [-1.619, -0.935, 2.296], [-3.239, 1.87, 2.296], [-4.858, 4.675, 2.296], [-4.858, -2.805, 2.929], [-6.478, 0.0, 2.929], [-3.239, 0.0, 2.929], [-4.858, 2.805, 2.929], [0.0, 0.0, 2.929], [-1.619, 2.805, 2.929], [-3.239, 5.61, 2.929], [-4.846, -2.804, 4.924], [-6.488, -0.011, 4.907], [-3.25, 0.008, 4.907], [-4.862, 2.809, 4.927], [-0.002, 0.006, 4.929], [-1.625, 2.816, 4.904], [-3.237, 5.592, 4.92], [-6.488, -3.715, 5.506], [-1.616, 4.668, 5.553], [-4.866, -0.927, 5.522], [-6.474, 1.848, 5.509], [-1.64, -0.948, 5.484], [-3.23, 1.874, 5.518], [-4.855, 4.673, 5.551], [-0.026, 0.018, 7.911], [-4.855, 2.754, 8.062], [-4.88, -2.77, 8.077], [-1.604, 4.662, 7.547], [-4.868, -0.908, 7.508], [-3.214, 1.872, 7.504], [-3.189, 5.618, 8.13], [-1.663, -0.961, 7.473], [-4.848, 4.673, 7.577], [-6.481, 1.819, 7.512], [-6.514, -3.68, 7.503], [-3.249, 0.012, 8.121], [-1.661, 2.821, 8.237], [-6.476, -0.043, 8.221], [-6.628, 1.872, 10.549], [-4.806, 4.659, 10.39], [-6.528, -3.762, 10.643], [-3.232, 0.023, 10.094], [-1.611, -0.91, 10.651], [-3.147, 5.609, 10.178], [-6.461, -0.054, 10.241], [-1.732, 2.84, 10.25], [-4.855, -2.758, 10.085], [-6.548, -5.58, 9.866], [-4.889, 2.752, 10.074], [-3.332, 1.821, 11.016], [-4.752, -0.898, 10.961], [-1.609, 4.663, 11.118], [-4.529, -3.234, 12.647], [-5.527, 2.722, 12.732], [-6.157, -4.935, 12.813], [-1.966, 0.263, 13.06], [-0.758, 2.715, 13.097], [-1.503, 6.829, 13.061], [-4.084, 1.167, 13.514], [-5.801, -0.434, 13.442], [-3.677, -1.326, 13.512], [-1.509, 4.721, 13.964], [-3.655, 5.67, 14.22], [-3.155, 3.083, 14.284], [-5.95, -4.873, 15.105], [-5.449, 1.733, 15.29], [-4.666, -2.394, 15.29], [-3.314, 0.014, 15.462], [-0.765, 3.515, 15.984], [-1.294, 6.143, 15.965], [-2.909, 4.457, 16.348], [-5.128, 4.028, 16.824], [-3.8, 6.467, 17.026], [-2.971, 2.272, 17.078], [-5.687, -3.434, 17.101], [-6.794, 2.335, 17.083], [-0.838, 0.489, 17.355], [-3.028, 0.068, 17.802], [-5.201, 0.963, 18.018], [-4.702, -1.604, 18.086], [-2.602, 4.501, 18.736], [-0.526, 2.773, 18.947], [-1.308, 6.873, 18.897], [-6.58, 3.775, 19.075], [-2.286, -1.139, 19.766], [-2.777, 1.456, 19.826], [-4.452, -0.203, 20.038], [-6.634, -0.611, 20.689], [-5.373, 1.854, 20.556], [-4.554, -2.389, 20.8], [-2.336, 5.9, 20.744], [-1.82, 3.317, 20.811], [-4.027, 4.236, 20.958], [-6.279, 3.832, 21.413], [-0.3, 1.943, 21.938], [-1.385, 7.715, 21.832], [-4.252, -0.127, 22.382], [-3.689, 6.445, 22.528], [-2.865, 2.417, 22.68], [-1.497, 4.685, 22.925]]}, "structure_relaxed_in_r2scan": {"lattice_angstrom": [[-1.619, 8.415, 0.0], [-6.478, -5.61, 0.0], [1.863, -0.385, 38.257]], "species": ["Ga", "Ga", "Co", "Ga", "Co", "Co", "Ga", "Ga", "Co", "Ga", "Ga", "Ga", "Ga", "Ga", "O", "O", "O", "O", "O", "O", "O", "Zn", "Zn", "Zn", "Zn", "Zn", "Zn", "Zn", "O", "O", "O", "O", "O", "O", "O", "Zn", "Zn", "Zn", "Zn", "Zn", "Zn", "Zn", "O", "O", "O", "O", "O", "O", "O", "Zn", "Zn", "Zn", "Zn", "Zn", "Zn", "Zn", "O", "O", "O", "O", "O", "O", "O", "Zn", "Zn", "Zn", "Zn", "Zn", "Zn", "Zn", "O", "O", "O", "O", "O", "O", "O", "Zn", "Zn", "Zn", "Zn", "Zn", "Zn", "Zn", "O", "O", "O", "O", "O", "O", "O", "Zn", "Zn", "Zn", "Zn", "Zn", "Zn", "Zn", "O", "O", "O", "O", "O", "O", "O", "Zn", "Zn", "Zn", "Zn", "Zn", "Zn", "Zn", "Zn", "Zn", "Zn", "O", "O", "O", "Zn", "O", "O", "O", "O", "Zn", "Zn", "Zn", "Zn", "Zn", "Zn", "O", "Zn", "O", "O", "O", "O", "O", "O", "Zn", "Zn", "Zn", "Ga", "Ga", "Co", "Ga", "Ga", "Ga", "Co", "Ga", "Co", "Co", "Ga", "Ga", "Ga", "Ga", "Ga", "Ga", "Ga", "Ga", "Co", "Ga", "Ga", "Ga", "Co", "Co", "Ga", "Co", "Ga", "Ga", "Ga", "Ga", "Ga", "Ga", "Ga", "Ga", "Co", "Ga", "Ga", "Ga", "Co", "Co", "Ga", "Co", "Ga", "Ga", "Ga", "Ga", "Ga", "Ga"], "cartesian_positions_angstrom": [[-7.273, 3.076, -15.04], [-6.398, -2.803, -14.531], [-1.372, 1.016, -14.384], [-3.665, 0.911, -14.26], [-5.182, -0.967, -14.005], [-5.894, 1.622, -13.879], [-2.198, -1.09, -13.64], [-1.064, 5.396, -13.618], [-3.355, 5.143, -12.887], [-2.064, 2.924, -12.886], [-4.167, -2.614, -12.692], [-7.938, 2.409, -12.768], [-4.802, 3.26, -12.647], [-5.121, 0.206, -12.069], [-1.614, 2.774, -10.915], [-3.208, 5.572, -10.841], [-1.64, 8.345, -10.88], [-3.495, 0.024, -10.792], [-4.768, -2.838, -10.771], [-4.866, 2.83, -10.674], [-6.305, 0.002, -10.568], [-1.759, -0.95, -10.312], [-1.57, 4.683, -10.262], [-6.464, -3.754, -10.282], [-3.21, 1.868, -10.127], [-4.754, 4.681, -10.029], [-6.497, 1.912, -10.042], [-4.819, -1.134, -9.814], [-1.65, -0.926, -8.3], [-6.474, -3.742, -8.279], [-1.608, 4.678, -8.249], [-3.22, 1.867, -8.165], [-4.844, 4.675, -8.09], [-6.494, 1.889, -8.101], [-4.853, -0.975, -7.934], [-3.199, 5.64, -7.553], [-0.058, 0.014, -7.561], [-1.593, 2.825, -7.56], [-6.517, 0.007, -7.489], [-4.837, 2.788, -7.49], [-3.194, 0.009, -7.482], [-4.885, -2.898, -7.44], [-4.866, -2.828, -5.492], [-6.489, 0.008, -5.523], [-3.224, 0.003, -5.523], [-4.852, 2.801, -5.526], [-0.016, 0.006, -5.586], [-1.614, 2.811, -5.583], [-3.226, 5.618, -5.577], [-6.5, -3.75, -4.893], [-1.623, 4.67, -4.901], [-4.86, -0.933, -4.911], [-6.491, 1.885, -4.908], [-1.61, -0.942, -4.895], [-3.225, 1.876, -4.9], [-4.836, 4.677, -4.902], [-6.478, -3.74, -2.929], [-1.619, 4.675, -2.929], [-4.858, -0.935, -2.929], [-6.478, 1.87, -2.929], [-1.619, -0.935, -2.929], [-3.239, 1.87, -2.929], [-4.858, 4.675, -2.929], [-4.858, -2.805, -2.296], [-6.478, 0.0, -2.296], [-3.239, 0.0, -2.296], [-4.858, 2.805, -2.296], [0.0, 0.0, -2.296], [-1.619, 2.805, -2.296], [-3.239, 5.61, -2.296], [-4.858, -2.805, -0.316], [-6.478, 0.0, -0.316], [-3.239, 0.0, -0.316], [-4.858, 2.805, -0.316], [0.0, 0.0, -0.316], [-1.619, 2.805, -0.316], [-3.239, 5.61, -0.316], [-6.478, -3.74, 0.316], [-1.619, 4.675, 0.316], [-4.858, -0.935, 0.316], [-6.478, 1.87, 0.316], [-1.619, -0.935, 0.316], [-3.239, 1.87, 0.316], [-4.858, 4.675, 0.316], [-6.478, -3.74, 2.296], [-1.619, 4.675, 2.296], [-4.858, -0.935, 2.296], [-6.478, 1.87, 2.296], [-1.619, -0.935, 2.296], [-3.239, 1.87, 2.296], [-4.858, 4.675, 2.296], [-4.858, -2.805, 2.929], [-6.478, 0.0, 2.929], [-3.239, 0.0, 2.929], [-4.858, 2.805, 2.929], [0.0, 0.0, 2.929], [-1.619, 2.805, 2.929], [-3.239, 5.61, 2.929], [-4.849, -2.802, 4.914], [-6.492, -0.012, 4.896], [-3.25, 0.009, 4.897], [-4.863, 2.807, 4.914], [-0.005, 0.004, 4.919], [-1.628, 2.818, 4.895], [-3.236, 5.59, 4.908], [-6.491, -3.714, 5.517], [-1.616, 4.67, 5.573], [-4.868, -0.922, 5.534], [-6.475, 1.848, 5.522], [-1.643, -0.949, 5.499], [-3.231, 1.876, 5.534], [-4.856, 4.674, 5.559], [-0.027, 0.013, 7.938], [-4.864, 2.761, 8.097], [-4.884, -2.767, 8.093], [-1.605, 4.666, 7.552], [-4.876, -0.901, 7.503], [-3.222, 1.876, 7.505], [-3.2, 5.614, 8.159], [-1.67, -0.966, 7.47], [-4.853, 4.674, 7.559], [-6.482, 1.817, 7.502], [-6.522, -3.682, 7.495], [-3.254, 0.013, 8.148], [-1.665, 2.819, 8.26], [-6.476, -0.035, 8.258], [-6.645, 1.889, 10.634], [-4.841, 4.677, 10.475], [-6.53, -3.772, 10.672], [-3.243, 0.016, 10.107], [-1.623, -0.915, 10.689], [-3.165, 5.598, 10.185], [-6.46, -0.046, 10.255], [-1.739, 2.83, 10.253], [-4.879, -2.749, 10.07], [-6.561, -5.592, 9.873], [-4.902, 2.77, 10.082], [-3.359, 1.815, 11.039], [-4.744, -0.91, 11.007], [-1.6, 4.651, 11.105], [-4.51, -3.25, 12.714], [-5.508, 2.714, 12.754], [-6.112, -4.948, 12.811], [-1.94, 0.274, 13.041], [-0.707, 2.679, 13.163], [-1.502, 6.832, 13.059], [-4.052, 1.186, 13.489], [-5.757, -0.427, 13.492], [-3.628, -1.332, 13.48], [-1.461, 4.722, 13.975], [-3.626, 5.638, 14.137], [-3.102, 3.086, 14.222], [-5.954, -4.885, 15.106], [-5.411, 1.721, 15.294], [-4.664, -2.349, 15.287], [-3.313, 0.016, 15.43], [-0.76, 3.498, 15.983], [-1.268, 6.132, 15.952], [-2.899, 4.455, 16.312], [-5.113, 4.033, 16.825], [-3.785, 6.482, 16.959], [-2.973, 2.248, 17.002], [-5.674, -3.43, 17.093], [-6.783, 2.318, 17.077], [-0.816, 0.499, 17.414], [-3.017, 0.064, 17.788], [-5.185, 0.976, 18.037], [-4.68, -1.61, 18.08], [-2.646, 4.482, 18.709], [-0.489, 2.791, 18.97], [-1.303, 6.855, 18.894], [-6.514, 3.775, 19.062], [-2.28, -1.139, 19.749], [-2.779, 1.454, 19.809], [-4.458, -0.21, 20.03], [-6.635, -0.624, 20.702], [-5.37, 1.835, 20.617], [-4.553, -2.39, 20.829], [-2.352, 5.893, 20.725], [-1.842, 3.31, 20.788], [-4.058, 4.223, 20.902], [-6.307, 3.814, 21.418], [-0.331, 1.924, 21.906], [-1.387, 7.685, 21.837], [-4.282, -0.133, 22.395], [-3.754, 6.392, 22.464], [-2.9, 2.448, 22.662], [-1.419, 4.7, 22.918]]}}], "notes_on_the_results": {"notes": ["at electron barriers under 0.37 eV the Fermi level is inside r²SCAN's own conduction band, whose electrons may hold the barrier up"]}, "run_times": ["structure search with the learned potential PET-MAD (188 atoms): 1,243 s on 16 vCPUs (AMD EPYC).", "r²SCAN relaxation in our DFT code (188 atoms): 240 s on 16 vCPUs (AMD EPYC).", "r²SCAN single point in our DFT code (188 atoms): 1,843 s on 16 vCPUs (AMD EPYC)."]}